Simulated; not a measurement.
{"formula": "Sr2CuAu3Ga4", "space_group": "P-4m2", "property": "optical response and colour of a metal", "method": {"name": "r²SCAN", "program": "dft", "known_error": "In our tests on 21 metals, its reflectance near 633 nm missed the measured one by 4 percentage points in the median, but by 19 to 28 in copper, TiN and AuAl₂, and in an earlier test by 38 in VN."}, "notes": ["The spectrum is that of independent particles, without local fields or spin–orbit coupling. The free electrons' damping isn't calculated, but taken as 0.1 eV. The transitions between bands are smeared by 0.1 eV, and their lifetimes, which would smooth peaks and dips, are left out.", "A reflectance is a flat surface's at normal incidence, and the colour is that of its mirror reflection in daylight. They and ε are means over polarisations. The film is free-standing and has that mean ε, and the sunlight is AM1.5G. The sphere is far smaller than the wavelength, and a value for a range is a mean over photon energy. The dip is the lowest clear local minimum from 390 to 750 nm, and its place is only rough.", "r²SCAN puts the filled d bands of Au too high, so any transitions from them begin too low, in a true metal by some tenths of an eV.", "The lowest plasmon is taken as the first energy at which ε₁ rises through zero with an ε₂ under 2, or under 5 if that zero is sharp. The strongest peak of energy loss can lie far higher. Over 8 eV ε₁ often grazes zero, so the plasmon can be many eV wide, and another zero could have counted. Its energy hasn't been tested against measurement."], "values": {"unscreened_plasma_energy_of_free_electrons_eV": 5.14, "least_unscreened_plasma_energy_over_polarisations_eV": 3.95, "polarisation_of_plasmon_and_onset": "across c", "lowest_plasmon_eV": 12.06, "interband_onset_eV": null, "reflectance_percent": {"450 nm": 65, "550 nm": 68, "633 nm": 69, "650 nm": 69}, "permittivity_at_633_nm": {"ε1": -13, "ε2": 19}, "dip_in_reflectance": {"wavelength_nm": 740, "reflectance_percent": 64}, "interband_ε2": {"0.5 eV": 96, "0.75 eV": 39, "1 eV": 27, "1.25 eV": 24, "1.5 eV": 24, "2 eV": 18, "3 eV": 5.9, "5 eV": 5.8}, "plasmonic_quality_−ε1/ε2_at_633_nm": 0.69, "colour_CIELAB": {"L*": 86, "a*": -1, "b*": 3, "C*": 3}, "sunlight_absorbed_by_an_opaque_piece_percent": 31, "daylight_through_a_10_nm_film_percent": 27, "width_of_hyperbolic_range_eV": 0.0, "absorption_of_a_small_sphere_in_water_um2_per_um3": {"400 to 700 nm": 24, "700 to 1350 nm": 5.0}, "mean_interband_ε2_from_800_to_2500_nm": 36}, "structure": {"cell": {"a": 4.451, "c": 10.498}, "sites": [["Sr", "2g", 0, 0.5, 0.2472], ["Cu", "1a", 0, 0, 0], ["Au", "1b", 0.5, 0.5, 0], ["Au", "2g", 0, 0.5, 0.6334], ["Ga", "1c", 0.5, 0.5, 0.5], ["Ga", "1d", 0, 0, 0.5], ["Ga", "2g", 0, 0.5, 0.8817]], "relaxed_in": "r²SCAN", "starting_structure": "a calculated one from the Alexandria database"}, "ground_state": {"method": "r²SCAN", "program": "dft", "energy_above_hull_meV_per_atom": 17, "magnetic_order": "none"}, "notes_on_the_results": {"notes": ["The free electrons' plasma energy is 5.14 eV (5.6 across c and 3.9 along c). The plasmon is given for light polarised across c, where the crystal conducts best. With the transitions between bands, the lowest plasmon lies at 12.06 eV, where that polarisation's ε₁ rises through zero and ε₂, with the free electrons' part, is 1.0.", "Up to 8 eV, the mean ε₂ of the transitions between bands has a local peak of 6.1 at 4.6 eV. For light polarised across c, the ε₂ of the transitions between bands is already over 1 at 0.3 eV, the lowest energy that is looked at, so no onset is given. A clear window, in which it stays under 1 just above the plasmon, is looked for only where the plasmon lies under 5 eV.", "Between 0.5 and 5 eV, a small sphere of it in water absorbs with its most prominent peak at 3.33 eV, where its cross-section for each volume is 71 μm² per μm³ and ε is −1.8 + 3.6i for the polarisation that absorbs most. The sphere's plasmon needs ε₁ near −3.5 and a small ε₂.", "From 3.53 eV to 4.73 eV, ε₁ is negative for one polarisation and positive for another. But to count as hyperbolic it has to be larger in size than ε₂ in both, and no such range is 0.05 eV wide. Within that stretch it comes nearest at 3.94 eV, where ε is −1.6 + 4.7i across c and 1.7 + 4.9i along c."]}, "run_times": {"this_property": ["r²SCAN single point with independent-particle optics (10 atoms, 294 k-points, 147-point k-mesh for the optics, 148 bands, k·p interpolation between the k-points): 1.7 min on 4 vCPUs (AMD EPYC)."]}}